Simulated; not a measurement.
{"formula": "Ni6RhGa", "space_group": "C2/m", "property": "orbital make-up of the electronic states", "method": {"name": "r²SCAN, with Löwdin's projections of the states", "program": "our DFT code", "known_error": "In our tests on 61 crystals, our DFT code and VASP agreed within 0.05 eV on a centre and 1 point on a share nine times in ten, but another choice of orbitals often changes a share by 10 to 60% of itself, and typically moves a centre by 0.1 eV, or by 0.3 for an early metal's d and 0.7 for a metal's p."}, "notes": ["Our DFT code projects the states on free atoms' orbitals, made orthogonal by Löwdin's method, and our own script averages over energy, so counts and shares are approximate.", "A shell's centre is the mean energy of the middle 80% of its filled states, over all its element's atoms, and its marks are the means around their 10% and 90% points. Its count includes its share of the bonds, so a formally empty shell has one too.", "Energies are from the Fermi level, and states are counted down to −12 eV, or −17 for Ga 4s and Ga 4p. A shell may have gaps between its marks, so its centre is a mean and needn't be a level. Weight in a distant band can pull a mark far out, and the centre too.", "Densities of states are of both spins, and are converged to about 5%, except beside narrow peaks and in dips. Those at the Fermi level are averaged over about 0.1 eV, so beside a steep edge they take in its tail.", "The rest of the states lies in shells that aren't named, such as most elements' outer s, or in no orbital, as between the atoms. Most metals' empty p shells aren't projected on, so their neighbours' counts and shares take in part of that weight.", "The remaining notes are on the crystal's structure and ground state.", "r²SCAN can give a metal moments that are too large, or that the real one lacks, and can choose the wrong order."], "caution": "The crystal's structure or ground state is in some doubt; see the notes after the results.", "values": {"filled_shells": {"Ni 3d": {"electrons_per_atom": 8.8, "centre_eV": -2.14, "lower_mark_eV": -4.1, "upper_mark_eV": -0.7}, "Rh 4d": {"electrons_per_atom": 8.3, "centre_eV": -3.21, "lower_mark_eV": -5.2, "upper_mark_eV": -0.6}, "Ga 4s": {"electrons_per_atom": 1.3, "centre_eV": -7.85, "lower_mark_eV": -9.9, "upper_mark_eV": -3.6}, "Ga 4p": {"electrons_per_atom": 2.7, "centre_eV": -4.36, "lower_mark_eV": -7.0, "upper_mark_eV": -1.5}}, "states_at_the_fermi_level_per_eV_per_atom": 1.03, "mean_states_per_eV_per_atom_in_ranges_from_the_fermi_level": {"−1.5 to 0 eV": 1.71, "−0.3 to 0 eV": 1.04, "0 to 0.3 eV": 0.97, "0 to 1.5 eV": 0.6}, "shares_at_the_fermi_level_percent": {"Ni 3d": 80, "Rh 4d": 11, "Ga 4p": 3, "Ga 4s": 1, "the rest": 6}, "states_at_the_fermi_level_per_eV_per_atom_of_its_element": {"Ni 3d": 1.1, "Rh 4d": 0.88, "Ga 4s": 0.051, "Ga 4p": 0.23}}, "structure": {"cell": {"a": 7.973, "b": 3.563, "c": 7.107, "beta": 116.56}, "sites": [["Ni", "4i", 0.2473, 0, 0.8716], ["Ni", "4i", 0.25, 0, 0.3766], ["Ni", "4i", 0.5, 0, 0.7485], ["Rh", "2a", 0, 0, 0], ["Ga", "2c", 0, 0, 0.5]], "relaxed_in": "r²SCAN", "starting_structure": "a calculated one from the Alexandria database"}, "ground_state": {"method": "r²SCAN", "program": "our DFT code", "energy_above_hull_meV_per_atom": 72, "magnetic_order": "ferromagnetic"}, "notes_on_the_results": {"notes": ["Within 1.5 eV of the Fermi level the density of states, per eV and atom and averaged over about 0.1 eV, is highest (2.48) at −1.00 eV. Within 1.5 eV of the Fermi level it is lowest (0.32) at the upper end of that range.", "The remaining notes are on the crystal's structure and ground state.", "The ground state leaves out spin–orbit coupling, which is strong on Rh, and can change or remove the moments, and with them the order and any gap."]}, "run_times": {"this_property": ["Our DFT code, r²SCAN single point with density of states (8 atoms, 11×11×11 k-mesh, 21×21×21 k-mesh for the density of states, spin-polarised): 3.4 min on 16 vCPUs (AMD EPYC)."]}}